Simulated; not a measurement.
{"series": "A free film of tetragonal (P4₂/nmc) ZrO2 with (101) faces, at its crystal's own lattice, with 4 × (O replaced by 2 F) on each face of the cell", "what_changes": "the thickness", "about": "These values are gathered from the members' own records, and the series may have further members that aren't given here. A pair of members is compared in the methods that have both. The methods disagree on it if two put it in opposite orders, each by more than any stated margin, and it's otherwise too close to tell if one is within that margin. Signs are counted likewise. A percentage is null where the mean size is within the margin. Agreement between methods doesn't show that they're right.", "quantities": [{"quantity": "the mean surface energy of its two faces, against free HF and H2O at 0 K, in J/m²", "methods_and_checks": ["Single points, in VASP unless another code is named, on r²SCAN+rVV10 structures that the learned potential PET-MAD searched, at 0 K with static nuclei. One-shot HSE06 is HSE06's energy and levels on r²SCAN+rVV10's orbitals, without self-consistency. It hasn't been checked against measurements. A search with twice the effort, from another seed, found a lower form, by over 0.02 J/m², in 3 of 34 films with an ending or moved ions that keep their phase. The largest gain was 0.09 J/m², or 8% of their mean surface energy. The records give the forms so found, but a film with no such start may have missed as much."], "members": [{"member": "2 layers", "note": "It has left its phase, as it was cut."}, {"member": "3 layers", "note": "It was cut through a plane of cations, which left at least one face grooved or stepped, with its outer plane only partly filled. Its layers here are equal groups of cations in order of their heights as cut, and one may span two planes. It's so thin that our marks say little about its phase. It lies on another cut of the crystal than the one that breaks the fewest bonds, on which it ended higher or left its phase. Like films may lie on either cut, and a difference between them can be mainly due to that. The bare film that its change counts from lies on another cut of the crystal, so that change includes rearranging the film from one cut to the other.", "r²SCAN+rVV10": -1.151, "r²SCAN": -1.334, "PBEsol": -1.108, "LDA": -1.178, "one-shot HSE06": -1.238, "HSE06": -1.242}, {"member": "5 layers", "note": "It was cut through a plane of cations, which left at least one face grooved or stepped, with its outer plane only partly filled. Its layers here are equal groups of cations in order of their heights as cut, and one may span two planes. It lies on another cut of the crystal than the one that breaks the fewest bonds, on which it ended higher or left its phase. Like films may lie on either cut, and a difference between them can be mainly due to that. The bare film that its change counts from lies on another cut of the crystal, so that change includes rearranging the film from one cut to the other.", "r²SCAN+rVV10": -1.143, "r²SCAN": -1.333, "PBEsol": -1.105, "LDA": -1.172, "one-shot HSE06": -1.239}, {"member": "8 layers", "note": "It was cut through a plane of cations, which left at least one face grooved or stepped, with its outer plane only partly filled. Its layers here are equal groups of cations in order of their heights as cut, and one may span two planes. It lies on another cut of the crystal than the one that breaks the fewest bonds, on which it ended higher or left its phase. Like films may lie on either cut, and a difference between them can be mainly due to that. The bare film that its change counts from lies on another cut of the crystal, so that change includes rearranging the film from one cut to the other.", "r²SCAN+rVV10": -1.143, "r²SCAN": -1.333, "PBEsol": -1.107, "LDA": -1.178, "one-shot HSE06": -1.24}], "agreement": {"margin": 0.02, "all methods": {"on_each_member's_sign": {"agree": 3, "disagree": 0}, "on_each_pair's_order": {"agree": 0, "disagree": 0, "too_close_to_tell": 3}}, "r²SCAN against r²SCAN+rVV10": {"on_each_member's_sign": {"agree": 3, "disagree": 0}, "on_each_pair's_order": {"agree": 0, "disagree": 0, "too_close_to_tell": 3}, "mean_difference": -0.188, "mean_absolute_difference_as_percent_of_the_mean_size": 16.4, "mean_absolute_difference_in_changes_between_members_as_percent_of_their_mean_size": null}, "PBEsol against r²SCAN+rVV10": {"on_each_member's_sign": {"agree": 3, "disagree": 0}, "on_each_pair's_order": {"agree": 0, "disagree": 0, "too_close_to_tell": 3}, "mean_difference": 0.039, "mean_absolute_difference_as_percent_of_the_mean_size": 3.4, "mean_absolute_difference_in_changes_between_members_as_percent_of_their_mean_size": null}, "LDA against r²SCAN+rVV10": {"on_each_member's_sign": {"agree": 3, "disagree": 0}, "on_each_pair's_order": {"agree": 0, "disagree": 0, "too_close_to_tell": 3}, "mean_difference": -0.0303, "mean_absolute_difference_as_percent_of_the_mean_size": 2.6, "mean_absolute_difference_in_changes_between_members_as_percent_of_their_mean_size": null}, "one-shot HSE06 against r²SCAN+rVV10": {"on_each_member's_sign": {"agree": 3, "disagree": 0}, "on_each_pair's_order": {"agree": 0, "disagree": 0, "too_close_to_tell": 3}, "mean_difference": -0.0933, "mean_absolute_difference_as_percent_of_the_mean_size": 8.1, "mean_absolute_difference_in_changes_between_members_as_percent_of_their_mean_size": null}}}, {"quantity": "the film's energy over the compound's usual crystal, against free HF and H2O at 0 K, in meV per cation", "methods_and_checks": ["Single points, in VASP unless another code is named, on r²SCAN+rVV10 structures that the learned potential PET-MAD searched, at 0 K with static nuclei. One-shot HSE06 is HSE06's energy and levels on r²SCAN+rVV10's orbitals, without self-consistency. It hasn't been checked against measurements. A search with twice the effort, from another seed, found a lower form, by over 0.02 J/m², in 3 of 34 films with an ending or moved ions that keep their phase. The largest gain was 0.09 J/m², or 8% of their mean surface energy. The records give the forms so found, but a film with no such start may have missed as much."], "members": [{"member": "2 layers", "note": "It has left its phase, as it was cut.", "r²SCAN+rVV10": -842.4, "r²SCAN": -935.1, "PBEsol": -748.9, "LDA": -865.9, "one-shot HSE06": -827.5, "HSE06": -832.9}, {"member": "3 layers", "note": "It was cut through a plane of cations, which left at least one face grooved or stepped, with its outer plane only partly filled. Its layers here are equal groups of cations in order of their heights as cut, and one may span two planes. It's so thin that our marks say little about its phase. It lies on another cut of the crystal than the one that breaks the fewest bonds, on which it ended higher or left its phase. Like films may lie on either cut, and a difference between them can be mainly due to that. The bare film that its change counts from lies on another cut of the crystal, so that change includes rearranging the film from one cut to the other.", "r²SCAN+rVV10": -483.6, "r²SCAN": -551.1, "PBEsol": -445.6, "LDA": -502.6, "one-shot HSE06": -489.1, "HSE06": -492.4}, {"member": "5 layers", "note": "It was cut through a plane of cations, which left at least one face grooved or stepped, with its outer plane only partly filled. Its layers here are equal groups of cations in order of their heights as cut, and one may span two planes. It lies on another cut of the crystal than the one that breaks the fewest bonds, on which it ended higher or left its phase. Like films may lie on either cut, and a difference between them can be mainly due to that. The bare film that its change counts from lies on another cut of the crystal, so that change includes rearranging the film from one cut to the other.", "r²SCAN+rVV10": -263.6, "r²SCAN": -298.5, "PBEsol": -235.0, "LDA": -277.8, "one-shot HSE06": -255.0}, {"member": "8 layers", "note": "It was cut through a plane of cations, which left at least one face grooved or stepped, with its outer plane only partly filled. Its layers here are equal groups of cations in order of their heights as cut, and one may span two planes. It lies on another cut of the crystal than the one that breaks the fewest bonds, on which it ended higher or left its phase. Like films may lie on either cut, and a difference between them can be mainly due to that. The bare film that its change counts from lies on another cut of the crystal, so that change includes rearranging the film from one cut to the other.", "r²SCAN+rVV10": -141.9, "r²SCAN": -156.7, "PBEsol": -117.8, "LDA": -154.2, "one-shot HSE06": -123.3}], "agreement": {"margin": 3.0, "all methods": {"on_each_member's_sign": {"agree": 4, "disagree": 0}, "on_each_pair's_order": {"agree": 6, "disagree": 0}}, "r²SCAN against r²SCAN+rVV10": {"on_each_member's_sign": {"agree": 4, "disagree": 0}, "on_each_pair's_order": {"agree": 6, "disagree": 0}, "mean_difference": -52.5, "mean_absolute_difference_as_percent_of_the_mean_size": 12.1, "mean_absolute_difference_in_changes_between_members_as_percent_of_their_mean_size": 11.5}, "PBEsol against r²SCAN+rVV10": {"on_each_member's_sign": {"agree": 4, "disagree": 0}, "on_each_pair's_order": {"agree": 6, "disagree": 0}, "mean_difference": 46.1, "mean_absolute_difference_as_percent_of_the_mean_size": 10.6, "mean_absolute_difference_in_changes_between_members_as_percent_of_their_mean_size": 9.4}, "LDA against r²SCAN+rVV10": {"on_each_member's_sign": {"agree": 4, "disagree": 0}, "on_each_pair's_order": {"agree": 6, "disagree": 0}, "mean_difference": -17.2, "mean_absolute_difference_as_percent_of_the_mean_size": 4.0, "mean_absolute_difference_in_changes_between_members_as_percent_of_their_mean_size": 1.7}, "one-shot HSE06 against r²SCAN+rVV10": {"on_each_member's_sign": {"agree": 4, "disagree": 0}, "on_each_pair's_order": {"agree": 6, "disagree": 0}, "mean_difference": 9.15, "mean_absolute_difference_as_percent_of_the_mean_size": 2.7, "mean_absolute_difference_in_changes_between_members_as_percent_of_their_mean_size": 3.4}, "HSE06 against r²SCAN+rVV10": {"on_each_member's_sign": {"agree": 2, "disagree": 0}, "on_each_pair's_order": {"agree": 1, "disagree": 0}, "mean_difference": 0.35, "mean_absolute_difference_as_percent_of_the_mean_size": 1.4, "mean_absolute_difference_in_changes_between_members_as_percent_of_their_mean_size": 5.1}}}, {"quantity": "the film's gap, in eV", "methods_and_checks": ["Single points, in VASP unless another code is named, on r²SCAN+rVV10 structures that the learned potential PET-MAD searched, at 0 K with static nuclei. One-shot HSE06 is HSE06's energy and levels on r²SCAN+rVV10's orbitals, without self-consistency. The crystals' ionisation energies in HSE06, one-shot or self-consistent, against 9 from photoemission on oxides and GaN: 7% off on average (our mark is 10%), and 3 are too large in size; the changes between them are 71% off (mark 50%), and 24 of 27 go the right way. This missed our marks. A search with twice the effort, from another seed, found a lower form, by over 0.02 J/m², in 3 of 34 films with an ending or moved ions that keep their phase. The largest gain was 0.09 J/m², or 8% of their mean surface energy. The records give the forms so found, but a film with no such start may have missed as much. One-shot gaps are wider than self-consistent ones by 10% in TiO2, 32% in CeO2, and within 5% of them in our other compounds that had both."], "members": [{"member": "2 layers", "note": "It has left its phase, as it was cut.", "r²SCAN+rVV10": 5.28, "one-shot HSE06": 6.61, "HSE06": 6.51}, {"member": "3 layers", "note": "It was cut through a plane of cations, which left at least one face grooved or stepped, with its outer plane only partly filled. Its layers here are equal groups of cations in order of their heights as cut, and one may span two planes. It's so thin that our marks say little about its phase. It lies on another cut of the crystal than the one that breaks the fewest bonds, on which it ended higher or left its phase. Like films may lie on either cut, and a difference between them can be mainly due to that. The bare film that its change counts from lies on another cut of the crystal, so that change includes rearranging the film from one cut to the other.", "r²SCAN+rVV10": 5.08, "one-shot HSE06": 6.33, "HSE06": 6.23}, {"member": "5 layers", "note": "It was cut through a plane of cations, which left at least one face grooved or stepped, with its outer plane only partly filled. Its layers here are equal groups of cations in order of their heights as cut, and one may span two planes. It lies on another cut of the crystal than the one that breaks the fewest bonds, on which it ended higher or left its phase. Like films may lie on either cut, and a difference between them can be mainly due to that. The bare film that its change counts from lies on another cut of the crystal, so that change includes rearranging the film from one cut to the other.", "r²SCAN+rVV10": 4.81, "one-shot HSE06": 6.05}, {"member": "8 layers", "note": "It was cut through a plane of cations, which left at least one face grooved or stepped, with its outer plane only partly filled. Its layers here are equal groups of cations in order of their heights as cut, and one may span two planes. It lies on another cut of the crystal than the one that breaks the fewest bonds, on which it ended higher or left its phase. Like films may lie on either cut, and a difference between them can be mainly due to that. The bare film that its change counts from lies on another cut of the crystal, so that change includes rearranging the film from one cut to the other.", "r²SCAN+rVV10": 4.68, "one-shot HSE06": 5.9}], "agreement": {"margin": 0.05, "all methods": {"on_each_member's_sign": {"agree": 4, "disagree": 0}, "on_each_pair's_order": {"agree": 6, "disagree": 0}}, "one-shot HSE06 against r²SCAN+rVV10": {"on_each_member's_sign": {"agree": 4, "disagree": 0}, "on_each_pair's_order": {"agree": 6, "disagree": 0}, "mean_difference": 1.26, "mean_absolute_difference_as_percent_of_the_mean_size": 25.4, "mean_absolute_difference_in_changes_between_members_as_percent_of_their_mean_size": 16.4}, "HSE06 against r²SCAN+rVV10": {"on_each_member's_sign": {"agree": 2, "disagree": 0}, "on_each_pair's_order": {"agree": 1, "disagree": 0}, "mean_difference": 1.19, "mean_absolute_difference_as_percent_of_the_mean_size": 23.0, "mean_absolute_difference_in_changes_between_members_as_percent_of_their_mean_size": 40.0}}}, {"quantity": "the crystal's ionisation energy through the film's faces, as their mean, in eV", "methods_and_checks": ["Single points, in VASP unless another code is named, on r²SCAN+rVV10 structures that the learned potential PET-MAD searched, at 0 K with static nuclei. One-shot HSE06 is HSE06's energy and levels on r²SCAN+rVV10's orbitals, without self-consistency. The crystals' ionisation energies in HSE06, one-shot or self-consistent, against 9 from photoemission on oxides and GaN: 7% off on average (our mark is 10%), and 3 are too large in size; the changes between them are 71% off (mark 50%), and 24 of 27 go the right way. This missed our marks. A search with twice the effort, from another seed, found a lower form, by over 0.02 J/m², in 3 of 34 films with an ending or moved ions that keep their phase. The largest gain was 0.09 J/m², or 8% of their mean surface energy. The records give the forms so found, but a film with no such start may have missed as much. One-shot gaps are wider than self-consistent ones by 10% in TiO2, 32% in CeO2, and within 5% of them in our other compounds that had both."], "members": [{"member": "2 layers", "note": "It has left its phase, as it was cut."}, {"member": "3 layers", "note": "It was cut through a plane of cations, which left at least one face grooved or stepped, with its outer plane only partly filled. Its layers here are equal groups of cations in order of their heights as cut, and one may span two planes. It's so thin that our marks say little about its phase. It lies on another cut of the crystal than the one that breaks the fewest bonds, on which it ended higher or left its phase. Like films may lie on either cut, and a difference between them can be mainly due to that. The bare film that its change counts from lies on another cut of the crystal, so that change includes rearranging the film from one cut to the other.", "r²SCAN+rVV10": 8.93, "one-shot HSE06": 9.65, "HSE06": 9.77}, {"member": "5 layers", "note": "It was cut through a plane of cations, which left at least one face grooved or stepped, with its outer plane only partly filled. Its layers here are equal groups of cations in order of their heights as cut, and one may span two planes. It lies on another cut of the crystal than the one that breaks the fewest bonds, on which it ended higher or left its phase. Like films may lie on either cut, and a difference between them can be mainly due to that. The bare film that its change counts from lies on another cut of the crystal, so that change includes rearranging the film from one cut to the other.", "r²SCAN+rVV10": 8.94, "one-shot HSE06": 9.66}, {"member": "8 layers", "note": "It was cut through a plane of cations, which left at least one face grooved or stepped, with its outer plane only partly filled. Its layers here are equal groups of cations in order of their heights as cut, and one may span two planes. It lies on another cut of the crystal than the one that breaks the fewest bonds, on which it ended higher or left its phase. Like films may lie on either cut, and a difference between them can be mainly due to that. The bare film that its change counts from lies on another cut of the crystal, so that change includes rearranging the film from one cut to the other.", "r²SCAN+rVV10": 8.95, "one-shot HSE06": 9.67}], "agreement": {"margin": 0.05, "all methods": {"on_each_member's_sign": {"agree": 3, "disagree": 0}, "on_each_pair's_order": {"agree": 0, "disagree": 0, "too_close_to_tell": 3}}, "one-shot HSE06 against r²SCAN+rVV10": {"on_each_member's_sign": {"agree": 3, "disagree": 0}, "on_each_pair's_order": {"agree": 0, "disagree": 0, "too_close_to_tell": 3}, "mean_difference": 0.72, "mean_absolute_difference_as_percent_of_the_mean_size": 8.1, "mean_absolute_difference_in_changes_between_members_as_percent_of_their_mean_size": null}}}, {"quantity": "the energy of the change from the bare film, against free HF and H2O at 0 K, in eV for each (O replaced by 2 F)", "methods_and_checks": ["Single points, in VASP unless another code is named, on r²SCAN+rVV10 structures that the learned potential PET-MAD searched, at 0 K with static nuclei. One-shot HSE06 is HSE06's energy and levels on r²SCAN+rVV10's orbitals, without self-consistency. It hasn't been checked against measurements. A search with twice the effort, from another seed, found a lower form, by over 0.02 J/m², in 3 of 34 films with an ending or moved ions that keep their phase. The largest gain was 0.09 J/m², or 8% of their mean surface energy. The records give the forms so found, but a film with no such start may have missed as much."], "members": [{"member": "2 layers", "note": "It has left its phase, as it was cut.", "r²SCAN+rVV10": -1.892, "r²SCAN": -1.853, "PBEsol": -1.636, "LDA": -1.888, "one-shot HSE06": -1.71, "HSE06": -1.713}, {"member": "3 layers", "note": "It was cut through a plane of cations, which left at least one face grooved or stepped, with its outer plane only partly filled. Its layers here are equal groups of cations in order of their heights as cut, and one may span two planes. It's so thin that our marks say little about its phase. It lies on another cut of the crystal than the one that breaks the fewest bonds, on which it ended higher or left its phase. Like films may lie on either cut, and a difference between them can be mainly due to that. The bare film that its change counts from lies on another cut of the crystal, so that change includes rearranging the film from one cut to the other.", "r²SCAN+rVV10": -1.844, "r²SCAN": -1.817, "PBEsol": -1.625, "LDA": -1.834, "one-shot HSE06": -1.694, "HSE06": -1.696}, {"member": "5 layers", "note": "It was cut through a plane of cations, which left at least one face grooved or stepped, with its outer plane only partly filled. Its layers here are equal groups of cations in order of their heights as cut, and one may span two planes. It lies on another cut of the crystal than the one that breaks the fewest bonds, on which it ended higher or left its phase. Like films may lie on either cut, and a difference between them can be mainly due to that. The bare film that its change counts from lies on another cut of the crystal, so that change includes rearranging the film from one cut to the other.", "r²SCAN+rVV10": -1.848, "r²SCAN": -1.825, "PBEsol": -1.629, "LDA": -1.833, "one-shot HSE06": -1.702}, {"member": "8 layers", "note": "It was cut through a plane of cations, which left at least one face grooved or stepped, with its outer plane only partly filled. Its layers here are equal groups of cations in order of their heights as cut, and one may span two planes. It lies on another cut of the crystal than the one that breaks the fewest bonds, on which it ended higher or left its phase. Like films may lie on either cut, and a difference between them can be mainly due to that. The bare film that its change counts from lies on another cut of the crystal, so that change includes rearranging the film from one cut to the other.", "r²SCAN+rVV10": -1.849, "r²SCAN": -1.825, "PBEsol": -1.631, "LDA": -1.837, "one-shot HSE06": -1.703}], "agreement": {"margin": 0.03, "all methods": {"on_each_member's_sign": {"agree": 4, "disagree": 0}, "on_each_pair's_order": {"agree": 0, "disagree": 0, "too_close_to_tell": 6}}, "r²SCAN against r²SCAN+rVV10": {"on_each_member's_sign": {"agree": 4, "disagree": 0}, "on_each_pair's_order": {"agree": 1, "disagree": 0, "too_close_to_tell": 5}, "mean_difference": 0.0283, "mean_absolute_difference_as_percent_of_the_mean_size": 1.5, "mean_absolute_difference_in_changes_between_members_as_percent_of_their_mean_size": null}, "PBEsol against r²SCAN+rVV10": {"on_each_member's_sign": {"agree": 4, "disagree": 0}, "on_each_pair's_order": {"agree": 0, "disagree": 0, "too_close_to_tell": 6}, "mean_difference": 0.228, "mean_absolute_difference_as_percent_of_the_mean_size": 12.3, "mean_absolute_difference_in_changes_between_members_as_percent_of_their_mean_size": null}, "LDA against r²SCAN+rVV10": {"on_each_member's_sign": {"agree": 4, "disagree": 0}, "on_each_pair's_order": {"agree": 3, "disagree": 0, "too_close_to_tell": 3}, "mean_difference": 0.0103, "mean_absolute_difference_as_percent_of_the_mean_size": 0.6, "mean_absolute_difference_in_changes_between_members_as_percent_of_their_mean_size": null}, "one-shot HSE06 against r²SCAN+rVV10": {"on_each_member's_sign": {"agree": 4, "disagree": 0}, "on_each_pair's_order": {"agree": 0, "disagree": 0, "too_close_to_tell": 6}, "mean_difference": 0.156, "mean_absolute_difference_as_percent_of_the_mean_size": 8.4, "mean_absolute_difference_in_changes_between_members_as_percent_of_their_mean_size": null}, "HSE06 against r²SCAN+rVV10": {"on_each_member's_sign": {"agree": 2, "disagree": 0}, "on_each_pair's_order": {"agree": 0, "disagree": 0, "too_close_to_tell": 1}, "mean_difference": 0.163, "mean_absolute_difference_as_percent_of_the_mean_size": 8.8, "mean_absolute_difference_in_changes_between_members_as_percent_of_their_mean_size": 64.6}}}, {"quantity": "the mean surface stress, in N/m", "methods_and_checks": ["Single points, in VASP unless another code is named, on r²SCAN+rVV10 structures that the learned potential PET-MAD searched, at 0 K with static nuclei. One-shot HSE06 is HSE06's energy and levels on r²SCAN+rVV10's orbitals, without self-consistency. It hasn't been checked against measurements. A search with twice the effort, from another seed, found a lower form, by over 0.02 J/m², in 3 of 34 films with an ending or moved ions that keep their phase. The largest gain was 0.09 J/m², or 8% of their mean surface energy. The records give the forms so found, but a film with no such start may have missed as much."], "members": [{"member": "2 layers", "note": "It has left its phase, as it was cut."}, {"member": "3 layers", "note": "It was cut through a plane of cations, which left at least one face grooved or stepped, with its outer plane only partly filled. Its layers here are equal groups of cations in order of their heights as cut, and one may span two planes. It's so thin that our marks say little about its phase. It lies on another cut of the crystal than the one that breaks the fewest bonds, on which it ended higher or left its phase. Like films may lie on either cut, and a difference between them can be mainly due to that. The bare film that its change counts from lies on another cut of the crystal, so that change includes rearranging the film from one cut to the other.", "r²SCAN+rVV10": -0.89}, {"member": "5 layers", "note": "It was cut through a plane of cations, which left at least one face grooved or stepped, with its outer plane only partly filled. Its layers here are equal groups of cations in order of their heights as cut, and one may span two planes. It lies on another cut of the crystal than the one that breaks the fewest bonds, on which it ended higher or left its phase. Like films may lie on either cut, and a difference between them can be mainly due to that. The bare film that its change counts from lies on another cut of the crystal, so that change includes rearranging the film from one cut to the other.", "r²SCAN+rVV10": -0.96}, {"member": "8 layers", "note": "It was cut through a plane of cations, which left at least one face grooved or stepped, with its outer plane only partly filled. Its layers here are equal groups of cations in order of their heights as cut, and one may span two planes. It lies on another cut of the crystal than the one that breaks the fewest bonds, on which it ended higher or left its phase. Like films may lie on either cut, and a difference between them can be mainly due to that. The bare film that its change counts from lies on another cut of the crystal, so that change includes rearranging the film from one cut to the other.", "r²SCAN+rVV10": -0.94}]}]}